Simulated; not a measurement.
{"formula": "V4CrMn5", "space_group": "P4/mmm", "property": "Bader charges", "method": {"name": "r²SCAN, with Bader's analysis of the density", "program": "our DFT code", "known_error": "In our tests on over 100 crystals, our DFT code's and VASP's mean charges of an element differed by 0.01 e in the median, and by about 0.3 e at most, in perchlorates, where our DFT code's match a calculation with all the electrons."}, "notes": ["Sites are numbered by element in the order of the structure's list, and are given only where an element's atoms differ by 0.05 e or more.", "A Bader charge is not an oxidation state: in a salt it's usually smaller, and in an alloy it also counts how the atoms share the space.", "Our own script averages the atoms' charges, and gives any maximum of the density on a bond between two like atoms of a non-metal or metalloid to those atoms.", "Electrons between the atoms, as in an electride, count as an atom's unless the density has a maximum there.", "The remaining notes are on the crystal's structure and ground state.", "r²SCAN puts the magnetic metals Cr, Fe and Co too low in energy beside many of their compounds, so one that has been made can seem unstable, most of all where that element is among its competing phases.", "r²SCAN can give a metal moments that are too large, or that the real one lacks, and can choose the wrong order.", "r²SCAN's large moments on V or Mn made several metals' volumes over 5% too large in our tests."], "structure": {"cell": {"a": 2.994, "c": 15.082}, "sites": [["V", "2g", 0, 0, 0.2011], ["V", "2g", 0, 0, 0.4007], ["Cr", "1a", 0, 0, 0], ["Mn", "1d", 0.5, 0.5, 0.5], ["Mn", "2h", 0.5, 0.5, 0.1033], ["Mn", "2h", 0.5, 0.5, 0.3014]], "relaxed_in": "r²SCAN", "starting_structure": "a calculated one from the Open Quantum Materials Database"}, "values": {"mean_charges_e": {"V": 0.57, "Cr": 0.19, "Mn": -0.49}, "charges_of_unlike_sites_e": {"Mn1": -0.58, "Mn2": -0.38, "Mn3": -0.56}, "mean_basin_volumes_Å3": {"V": 11.8, "Cr": 13.4, "Mn": 14.9}}, "ground_state": {"method": "r²SCAN", "program": "our DFT code", "energy_above_hull_meV_per_atom": 6, "magnetic_order": "ferrimagnetic"}, "run_times": {"this_property": ["Our DFT code, r²SCAN single point with Bader charges (10 atoms, 676 k-points, spin-polarised): 28 s on 16 vCPUs (AMD EPYC)."]}}